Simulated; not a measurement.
{"formula": "Hf2Ta4C3P3", "space_group": "C2/c", "property": "electric field gradients and quadrupole couplings", "method": {"name": "r²SCAN", "program": "dft", "known_error": "In our tests on 74 crystals, 83 quadrupole couplings of various elements lay typically 10% from the measured ones, and within 25% four times in five, though small ones can be far off."}, "notes": ["The gradients are for atoms at rest. Vzz is the tensor's principal value of largest size. A coupling is the size of eQVzz/h, for the isotope's tabulated quadrupole moment Q (Stone, IAEA, INDC(NDS)-0833, 2021). A site's number counts its element's sites in the structure's order.", "Spin–orbit coupling is left out, which can move the gradients at and beside Hf and Ta. In our tests it moved some heavy elements' by next to nothing, and Bi's in Bi₂Se₃ by over half."], "structure": {"cell": {"a": 9.961, "b": 5.756, "c": 12.118, "beta": 105.89}, "sites": [["Hf", "8f", 0.0475, 0.0824, 0.8947], ["Ta", "8f", 0.1163, 0.4153, 0.0987], ["Ta", "8f", 0.2178, 0.4174, 0.4013], ["C", "4c", 0.25, 0.25, 0], ["C", "8f", 0.0838, 0.2515, 0.5], ["P", "4e", 0, 0.5738, 0.25], ["P", "8f", 0.1717, 0.0885, 0.2503]], "relaxed_in": "r²SCAN", "starting_structure": "a calculated one from the Open Quantum Materials Database"}, "values": {"sites": {"Hf": {"Vzz_1e21_V_per_m2": -6.82, "asymmetry": 0.3, "Vzz_axis": "at 52° to its shortest bond (to C)", "isotope": "177Hf", "quadrupole_coupling_size_MHz": 556, "highest_NQR_line_MHz": 118}, "Ta1": {"Vzz_1e21_V_per_m2": -2.15, "asymmetry": 0.17, "isotope": "181Ta", "quadrupole_coupling_size_MHz": 165, "highest_NQR_line_MHz": 35.2}, "Ta2": {"Vzz_1e21_V_per_m2": -2.45, "asymmetry": 0.34, "isotope": "181Ta", "quadrupole_coupling_size_MHz": 188, "highest_NQR_line_MHz": 39.7}, "C1": {"Vzz_1e21_V_per_m2": 0.25, "asymmetry": 0.29}, "C2": {"Vzz_1e21_V_per_m2": 0.28, "asymmetry": 0.25}, "P1": {"Vzz_1e21_V_per_m2": 1.62, "asymmetry": 0.45}, "P2": {"Vzz_1e21_V_per_m2": 1.64, "asymmetry": 0.4}}}, "ground_state": {"method": "r²SCAN", "program": "dft", "energy_above_hull_meV_per_atom": 14, "magnetic_order": "none"}, "notes_on_the_results": {"notes": ["At Ta1, Ta2, C1, C2, P1 and P2, a coarser mesh of k-points may change the gradient by up to a quarter, or by 0.04 × 10²¹ V/m² where it is small."]}, "run_times": {"this_property": ["r²SCAN single point with electric field gradients, 2 runs (24 atoms): 12 s (288 k-points) and 44 s (605 k-points) on 16 vCPUs."]}}